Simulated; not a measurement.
{"formula": "SrAgAu", "space_group": "Pnma", "property": "optical response and colour of a metal", "method": {"name": "r²SCAN", "program": "dft", "known_error": "In our tests on 21 metals, its reflectance near 633 nm missed the measured one by 4 percentage points in the median, but by 19 to 28 in copper, TiN and AuAl₂, and in an earlier test by 38 in VN."}, "notes": ["The spectrum is that of independent particles, without local fields or spin–orbit coupling. The free electrons' damping isn't calculated, but taken as 0.1 eV. The transitions between bands are smeared by 0.1 eV, and their lifetimes, which would smooth peaks and dips, are left out.", "A reflectance is a flat surface's at normal incidence, and the colour is that of its mirror reflection in daylight. They and ε are means over polarisations. The film is free-standing and has that mean ε, and the sunlight is AM1.5G. The sphere is far smaller than the wavelength, and a value for a range is a mean over photon energy.", "r²SCAN puts the filled d bands of Ag and Au too high, so any transitions from them begin too low, in a true metal by some tenths of an eV.", "The lowest plasmon is taken as the first energy at which ε₁ rises through zero with an ε₂ under 2, or under 5 if that zero is sharp. The strongest peak of energy loss can lie far higher."], "caution": "The crystal's structure or ground state is in some doubt; see the notes after the results.", "values": {"unscreened_plasma_energy_of_free_electrons_eV": 4.31, "least_unscreened_plasma_energy_over_polarisations_eV": 3.78, "polarisation_of_plasmon_and_onset": "along b", "lowest_plasmon_eV": 7.13, "interband_onset_eV": null, "reflectance_percent": {"450 nm": 64, "550 nm": 61, "633 nm": 56, "650 nm": 54}, "permittivity_at_633_nm": {"ε1": -3.3, "ε2": 19}, "interband_ε2": {"0.5 eV": 46, "0.75 eV": 37, "1 eV": 20, "1.25 eV": 14, "1.5 eV": 14, "2 eV": 19, "3 eV": 4.7, "5 eV": 4.7}, "plasmonic_quality_−ε1/ε2_at_633_nm": 0.17, "colour_CIELAB": {"L*": 82, "a*": -3, "b*": -3, "C*": 4}, "sunlight_absorbed_by_an_opaque_piece_percent": 40, "daylight_through_a_10_nm_film_percent": 29, "width_of_hyperbolic_range_eV": 0.0, "absorption_of_a_small_sphere_in_water_um2_per_um3": {"400 to 700 nm": 30, "700 to 1350 nm": 8.4}, "mean_interband_ε2_from_800_to_2500_nm": 25}, "structure": {"cell": {"a": 7.578, "b": 4.76, "c": 8.28}, "sites": [["Sr", "4c", 0.0062, 0.25, 0.2054], ["Ag", "4c", 0.1823, 0.25, 0.5811], ["Au", "4c", 0.2854, 0.25, 0.9065]], "relaxed_in": "r²SCAN", "starting_structure": "a guess, made by putting other elements into another crystal's structure, and relaxing or resizing it with learned potentials"}, "ground_state": {"method": "r²SCAN", "program": "dft", "energy_above_hull_meV_per_atom": 0, "magnetic_order": "none"}, "notes_on_the_results": {"notes": ["The free electrons' plasma energy is 4.31 eV (3.8 along a, 4.8 along b and 4.3 along c). The plasmon is given for light polarised along b, where the crystal conducts best. That polarisation's ε₁ first rises through zero at 3.46 eV, but with an ε₂ of 3.6 that is too damped to count as a plasmon. With such a loss a zero counts only if its width is under a fifth of its energy, and this one's width is 2.34 eV. The lowest zero that is sharp, or has little loss, is the plasmon at 7.13 eV. By axis, the lowest plasmons are: 7.12 eV (a zero at 1.51 eV is too damped) along a, 7.13 eV (a zero at 3.46 eV is too damped) along b and 7.04 eV (a zero at 1.39 eV is too damped) along c.", "Up to 8 eV, the mean ε₂ of the transitions between bands has local peaks of 19 at 2.0 eV and 5.3 at 4.7 eV. For light polarised along b, the ε₂ of the transitions between bands is already over 1 at 0.3 eV, the lowest energy that is looked at, so no onset is given. A clear window, in which it stays under 1 just above the plasmon, is looked for only where the plasmon lies under 5 eV.", "At 633 nm, by axis, ε is 1.4 + 14i along a, −5.1 + 21i along b and −6.1 + 23i along c. Depending on the polarisation, it reflects 46% along a, 59% along b and 61% along c, a contrast of 16 points by the unrounded values.", "Between 0.5 and 5 eV, a small sphere of it in water absorbs with its most prominent peak at 3.16 eV, where its cross-section for each volume is 90 μm² per μm³ and ε is −3.4 + 2.5i for the polarisation that absorbs most. The sphere's plasmon needs ε₁ near −3.5 and a small ε₂.", "From 1.40 eV to 2.34 eV, ε₁ is negative for one polarisation and positive for another, and that is the widest of several such stretches. But to count as hyperbolic it has to be larger in size than ε₂ in both, and no such range is 0.05 eV wide. Within that stretch it comes nearest at 1.60 eV, where ε is 2.3 + 9.8i along a, −3.1 + 13i along b and −1.8 + 23i along c.", "The remaining notes are on the crystal's structure and ground state.", "Learned potentials relaxed some other structures of this formula and put them higher, and DFT didn't calculate them, so one may still be lower."]}, "run_times": {"this_property": ["r²SCAN single point with independent-particle optics (12 atoms, 224 k-points, 112-point k-mesh for the optics, 201 bands, k·p interpolation between the k-points): 2.8 min on 4 vCPUs (AMD EPYC)."]}}